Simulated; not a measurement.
{"formula": "Ca2BiPtO6", "space_group": "P2_1/c", "property": "magnetic ground state among collinear orders", "method": {"name": "r²SCAN", "program": "dft", "known_error": "On oxides and halides that come out as metals without a U in our tests, it told rightly whether a magnet has a net moment or is an antiferromagnet in 25 of 44, and gave moments to 32 of 38 that have no magnetic order. Its competing phases and elements may have used any of our builds. Put on one zero, their energies agreed within 0.13 meV per atom in nine of ten, but about one magnetic run in fifty ended in another state."}, "notes": ["The moments are spins alone, and a site's is that within a sphere whose radius is about 0.4 of its atom's shortest bond.", "A label such as O1 counts that element's sites, in the structure's order.", "The values with spin–orbit coupling rest on a further run, with no atom moved and the spins started along c. All the others leave it out.", "The polarisation is averaged over about 0.1 eV.", "Without a U, r²SCAN can turn an insulating oxide or halide with moments into a metal.", "r²SCAN can give a metal moments that are too large, or that the real one lacks, and can choose the wrong order."], "caution": "Some of these results are doubtful; see the notes after them.", "values": {"magnetic_order": "ferromagnetic", "kind_of_order_is_decided_in_this_method": false, "net_moment_μB_per_formula_unit": 0.98, "magnetisation_T": 0.087, "site_moments_μB": {"Bi": 0.08, "Pt": 0.14, "O1": 0.12, "O2": 0.11, "O3": 0.11}, "spin_polarisation_at_fermi_level_percent": 26, "with_spin_orbit": {"net_spin_moment_μB_per_formula_unit": 0.93}, "without_it_on_the_same_k_points": {"net_spin_moment_μB_per_formula_unit": 0.99}, "list_of_orders": [{"order": "parallel spins", "energy_meV_per_magnetic_atom": 0}, {"order": "no moments", "energy_meV_per_magnetic_atom": 59}]}, "structure": {"cell": {"a": 5.582, "b": 5.834, "c": 9.668, "beta": 124.1}, "sites": [["Ca", "4e", 0.2736, 0.0641, 0.7519], ["Bi", "2a", 0, 0, 0], ["Pt", "2d", 0.5, 0, 0.5], ["O", "4e", 0.1436, 0.0527, 0.2665], ["O", "4e", 0.2713, 0.6882, 0.0634], ["O", "4e", 0.3876, 0.2106, 0.0657]], "relaxed_in": "r²SCAN", "starting_structure": "a calculated one from the Alexandria database"}, "ground_state": {"method": "r²SCAN", "program": "dft", "energy_above_hull_meV_per_atom": 61}, "notes_on_the_results": {"notes": ["A rougher run with slight opposed spins ended close enough in energy to parallel spins that those may not be the lowest, so the kind of order isn't decided.", "By their coarse meshes of k-points, the list's energies can be several meV off.", "This is the lowest state found from seven collinear starts. The list's distances and energies, per Pt, are from rougher runs with fewer k-points, on the structure relaxed from parallel spins. With the two compared states relaxed and with the full k-points, the best other state lies 54 meV per Pt higher. One rougher run, whose opposed spins are slight within the atomic spheres, ended 7.1 meV per Pt above parallel spins, and isn't counted among the other states. So parallel spins may lead by less or not at all.", "The majority spin has a gap of 1.55 eV, with the Fermi level within 0.05 eV of its lower edge.", "Spin–orbit coupling takes the ground state's density of states at the Fermi level from 0.08 to 0.14 per eV per atom."]}}